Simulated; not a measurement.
{"formula": "CuCrO2", "space_group": "R-3m", "property": "relaxed structure and ground state", "method": {"name": "revPBE", "program": "dft", "in_general": "The crystal is relaxed with density functional theory in a plane-wave PAW code, using revPBE, a GGA functional, with spin. DFT starts from a learned potential's guess (PET-MAD or PET-OMat) where that lies near the starting structure, and from the starting structure too where the guess goes far. A few collinear magnetic orders are tried wherever a moment survives, and the relaxation keeps the starting symmetry unless such an order lowers it. All this is at 0 K, for perfectly ordered crystals, without zero-point energy, spin–orbit coupling, a Hubbard U or long-range dispersion forces."}, "caution": "Some of these results are doubtful; see the notes after them.", "structure": {"cell": {"a": 3.004, "c": 17.39}, "sites": [["Cu", "3a", 0, 0, 0], ["Cr", "3b", 0, 0, 0.5], ["O", "6c", 0, 0, 0.1077]], "relaxed_in": "revPBE", "starting_structure": "a measured one from the Crystallography Open Database", "before_relaxation": {"space_group": "R-3m", "cell": {"a": 2.973, "c": 17.1}, "sites": [["Cu", "3a", 0, 0, 0], ["Cr", "3b", 0, 0, 0.5], ["O", "6c", 0, 0, 0.1079]]}}, "values": {"volume_Å3_per_atom": 11.32, "density_g_per_cm3": 5.41, "formation_energy_eV_per_atom": -1.324, "band_gap_eV": 1.35, "least_direct_gap_eV": 1.59, "magnetic_order": "antiferromagnetic", "net_spin_moment_μB_per_formula_unit": 0.0, "largest_atomic_spin_moment_μB": 2.38}, "measured": ["Measured at an unlisted temperature: a = 2.973 Å and c = 17.100 Å (Zeitschrift für Kristallographie 211, 482, 1996; COD 8104066). The relaxed volume is 3.8% larger. In the measured cell, the relaxed fractional coordinates put every atom within 0.01 Å of its measured place."], "notes_on_the_results": {"notes": ["Relaxed CuCrO₂: space group R-3m, 4 atoms in the primitive cell, 11.32 Å³ per atom, 5.41 g/cm³", "Neighbours: Cu has 2 O at 1.87 Å (180° apart). Cr has 6 O at 2.01 Å [CrO₆ octahedron, angles 84 to 96°]. O has 1 Cu at 1.87 Å and 3 Cr at 2.01 Å. The shortest Cu–Cu distance is 3.00 Å, Cr–Cr 3.00 Å and Cu–Cr 3.38 Å.", "Formation energy: −1.324 eV per atom, from fcc Cu (space group Fm-3m), antiferromagnetic bcc Cr (space group Im-3m) and O₂ molecules.", "Magnetism: antiferromagnetic, with no net moment. Spins are opposed in 2/3 of the Cr–Cr pairs at 3.00 Å. The spins form (110) layers 1.5 Å apart, two up and two down. The moments within atomic spheres, whose radii are about 0.4 of each atom's shortest bond and so grow with it, are Cr ±2.38 μB.", "This is the lowest state found from ten collinear starts. On the structure relaxed from parallel spins, rougher runs with fewer k-points give the states these energies in meV per Cr, by the share of Cr–Cr pairs that are opposed: this order (2/3 at 3.04 Å, 1/3 at 5.26 Å and 1/3 at 6.00 Å), −14.1; 2/3 at 3.04 Å, 1/3 at 5.26 Å and half at 6.00 Å, −13.7; 2/3 at 3.04 Å, 1/3 at 5.26 Å and 2/3 at 6.00 Å, −13.3; 2/3 at 3.04 Å, 2/3 at 5.26 Å and 2/3 at 6.00 Å, −11.4; parallel, 0. With each relaxed and with the full k-points, this state lies 26 meV per Cr below parallel spins. The list leaves out further states, from −11.4 up.", "By our own fit to the orders' energies, the Cr–Cr pairs at 3.04 Å favour opposed spins, yet this order has 1/3 of them parallel. So a non-collinear order, which this search leaves out, is likely to be lower on the undistorted crystal, although this order's distortion can make up for that.", "This order strains the crystal by up to 0.6% and shifts atoms by up to 0.02 Å, which is averaged out in the structure above.", "Band gap (revPBE): 1.35 eV, indirect. The least direct gap is 1.59 eV. That is in the zone of the magnetic cell, which is 4 times as large as the crystal's primitive cell and folds its bands."]}, "run_times": {"this_calculation": ["revPBE single point, 16 runs: from 2 s (4 atoms, 196 k-points, light settings) to 21 s (16 atoms, 64 k-points, spin-polarised, light settings) on 4 vCPUs, summing to 1.9 min.", "revPBE single point (16 atoms, 216 k-points, spin-polarised): 13 s on 16 vCPUs (AMD EPYC).", "revPBE relaxation, 2 runs (spin-polarised): 13 s (8 atoms, 100 k-points, 6 steps) and 28 s (4 atoms, 256 k-points, 8 steps) on 4 vCPUs.", "revPBE relaxation (16 atoms, 48 k-points, spin-polarised, 8 steps): 22 s on 16 vCPUs (AMD EPYC).", "revPBE single point with band energies, 3 runs (16 atoms, 216 k-points, spin-polarised): from 25 s (bands at 19 k-points) to 41 s (bands at 125 k-points) on 16 vCPUs, summing to 95 s.", "Together these used 45 vCPU-minutes."]}}